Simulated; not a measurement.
{"material": "amorphous SiO₂/largely crystalline HfO₂ with an oxide layer of C, at 10.9×10¹⁴ cations/cm²", "family": "thinner and thicker dipole layers between amorphous silica and largely crystalline hafnia", "design": {"dopant": "C", "codopant": null, "share": 50, "cations": 12}, "added_cations_1e14_per_cm2": {"C": 10.88}, "method": "Learned potentials made this structure. NEP89 quenched the two films, and PET-MAD relaxed them, and then, with every mass set to 25 u, melted the middle of the stack at 5000 K, held it at 3200 K for 4.5 ps, cooled it to 1400 K in 9 ps and then to 100 K, and relaxed it. r²SCAN at 500 eV (PAW, Γ point, dipole correction) then relaxed it for up to 12 steps, towards 0.12 eV/Å. Atoms tagged 0 stayed where the potentials put them, and those tagged 2 moved as one body. The undoped stacks' and crystalline oxides' values were calculated beforehand in the DFT code, with the same PAW files. A threshold shift is the vacuum step of a blank, which is the same stack with a layer of HfO₂, less this stack's. In trials with C alone, at eight cations a cell, no chain of bonds joined the silica to the hafnia in 12 of 16 cells. The shift of such a cell is that of two separate faces with the oxide between them, and not of a bonded gate stack. About half of the carbon was free CO₂. The blank's layer has as many cations as this one. What HSE06 adds to the blank is taken from a blank with eight. No cell was tested for whether bonds still join the silica to the hafnia.", "check_against_measurements": "At this dose the method failed its check. With La, Al and Y, mean shifts from the blank were 0.37 V off, where predicting no shift gives 0.29, though the three came out in the measured order. From the stack with no layer, which wasn't the check's zero, they were 0.20 V off. The measured values were interpolated or scaled from other doses, and the other elements and quantities are unchecked at this one. No measured shift was compared for C.", "limits": "There is no silicon channel, gate metal or fixed charge, and the layer was put at the interface by hand. The potentials have no explicit long-range electrostatics. PET-MAD's energies favour large dipoles more than r²SCAN's do, so it probably exaggerates differences between layers. The slab's free faces can set its gap. The melt's height is fixed by an assumed volume for each oxide, which the added thickness mostly repeats.", "note": "This is one small glass. Its step scatters from glass to glass by 0.6 to 1.2 V, depending on the layer, so only the mean of many is a prediction. A state's shares are as the DFT code divides it among the atoms, and another division would give other shares.", "zero_of_the_shifts": "The blank only adds HfO₂ to HfO₂, which should shift nothing, yet its vacuum step lies 0.41 ± 0.05 V from that of the stack with no layer, for an unknown cause. So the zero of these shifts is unsure by about that much, and those from the blank were mostly more negative than the measured ones.", "r2SCAN": {"vacuum_step_hafnia_less_silica_eV": -1.067, "slab_gap_eV": 3.826, "highest_filled_state_shares": {"Si": 0.0, "O": 0.94, "Hf": 0.03, "C": 0.04}, "lowest_empty_state_shares": {"Si": 0.0, "O": 0.4, "Hf": 0.6, "C": 0.0}, "threshold_shift_V": -1.16, "largest_force_left_eV_per_angstrom": 0.497, "dopants": {"C": {"effective_coordination_number": 2.14, "oxygen_bond_angstrom": 1.18, "share_of_its_oxygens_on_Si": 0.0, "share_of_its_oxygens_on_Hf": 0.27}}, "Si_O_Si_bridges": 48, "oxygens_on_one_Si": 0, "O_O_bonds": 0}, "structure_from_the_learned_potentials": {"cell_angstrom": [10.5, 10.5, 32.0], "elements": "Si O O O O O O Si O Si O O Si O Si Si O O O O O O O Si O Si Si Si O Si O O Si O Si O O O Si Si O O O O O O Si Si O O O O O O Si Si O O O O O Si Si O O O O Si O Si O Si O Hf Hf O Hf Hf Hf O O Hf Hf O O Hf Hf O Hf O O O O O O O Hf O Hf Hf O O O Hf O O O O O O Hf O O Hf O O O Hf O O O Hf O O O Hf O Hf O O O O O O O Hf Hf O Hf Hf O O O O O C O O O C C C O C O C O O C C O O O C O C C O C O O O O O O O O O O O", "tags": "000101010101000101100110101010011100000101101001111000110010110010111110122221212221221211212122211112212211221111111222222112211121212112212111111111111111111111111111111111111111", "positions_angstrom": [[4.192, 7.309, 6.13], [10.113, 2.678, 6.806], [5.676, 0.878, 5.008], [4.423, 4.42, 12.003], [7.445, 2.252, 6.514], [4.175, 7.166, 12.054], [2.158, 2.069, 6.284], [5.461, 8.127, 11.668], [2.629, 6.923, 5.902], [1.166, 2.36, 12.236], [1.363, 6.406, 8.231], [2.479, 5.698, 10.632], [7.486, 5.762, 8.464], [6.693, 7.176, 8.351], [5.198, 10.013, 5.827], [8.288, 0.332, 9.615], [8.448, 8.192, 6.264], [7.589, 5.392, 10.016], [8.918, 7.545, 11.044], [10.499, 6.681, 5.863], [5.989, 3.708, 5.14], [3.711, 2.718, 10.275], [0.918, 7.849, 10.457], [3.377, 1.341, 7.08], [10.159, 9.233, 12.622], [1.363, 6.176, 6.603], [9.512, 0.215, 12.307], [5.959, 2.256, 5.89], [0.592, 10.215, 15.454], [1.162, 3.162, 6.966], [6.44, 9.789, 6.848], [8.699, 5.206, 12.285], [1.213, 6.345, 9.837], [9.469, 0.209, 10.692], [8.837, 1.728, 7.111], [5.156, 6.067, 5.771], [8.263, 9.516, 8.666], [6.666, 4.734, 7.51], [5.213, 7.354, 8.968], [10.315, 5.172, 11.999], [4.788, 8.552, 5.224], [5.382, 1.769, 12.206], [4.839, 5.985, 9.78], [4.737, 2.256, 6.99], [6.866, 0.54, 10.382], [1.644, 3.34, 8.522], [6.424, 5.077, 5.916], [6.456, 0.512, 11.953], [6.624, 2.277, 14.934], [2.755, 2.386, 12.702], [0.552, 3.844, 12.506], [8.926, 6.031, 7.781], [8.643, 1.626, 8.718], [3.774, 10.405, 6.496], [4.114, 2.796, 11.85], [7.931, 6.287, 11.33], [4.245, 7.67, 7.728], [7.83, 5.786, 5.416], [2.713, 7.631, 14.846], [1.404, 4.589, 6.28], [0.315, 6.61, 12.649], [10.36, 7.901, 11.715], [8.938, 6.659, 6.27], [8.978, 0.225, 6.498], [0.082, 1.314, 12.864], [2.813, 1.052, 8.577], [0.028, 5.345, 10.373], [2.34, 2.272, 9.532], [1.235, 1.958, 10.659], [3.994, 5.774, 11.169], [6.645, 7.035, 11.949], [8.029, 9.513, 7.056], [4.16, 6.683, 22.448], [9.575, 1.487, 26.565], [4.328, 9.32, 25.464], [0.829, 7.881, 26.989], [6.076, 1.485, 26.566], [9.481, 5.699, 22.777], [9.575, 6.736, 26.564], [3.511, 3.63, 15.585], [2.577, 8.204, 25.172], [7.825, 9.323, 25.468], [2.577, 6.733, 26.561], [6.332, 1.834, 22.141], [0.823, 5.44, 26.931], [0.826, 4.07, 25.463], [9.782, 0.212, 22.833], [7.821, 5.443, 26.938], [2.484, 10.399, 22.745], [1.055, 6.733, 22.668], [7.827, 2.635, 26.991], [9.52, 6.945, 21.193], [6.077, 2.956, 25.176], [1.684, 6.895, 19.682], [7.828, 7.884, 26.992], [4.326, 7.881, 26.99], [7.825, 4.073, 25.466], [0.744, 4.243, 23.32], [6.329, 4.982, 19.253], [5.848, 5.751, 22.913], [2.235, 9.347, 21.178], [2.576, 2.953, 25.171], [4.324, 2.632, 26.99], [2.484, 5.176, 19.297], [7.822, 0.194, 26.94], [9.564, 0.234, 24.981], [1.115, 1.392, 22.623], [4.402, 4.939, 19.059], [0.829, 2.632, 26.989], [2.572, 0.229, 24.979], [2.668, 5.437, 22.859], [7.825, 4.34, 23.316], [9.72, 9.479, 21.263], [6.105, 0.039, 22.762], [6.901, 6.898, 20.046], [4.194, 2.01, 19.087], [7.349, 3.345, 19.543], [0.827, 9.32, 25.464], [9.575, 8.208, 25.176], [6.072, 0.233, 24.98], [0.823, 0.191, 26.933], [4.326, 4.071, 25.463], [2.573, 5.479, 24.979], [7.944, 9.709, 23.256], [4.321, 9.791, 23.328], [6.077, 6.733, 26.565], [6.07, 5.482, 24.978], [7.622, 3.192, 21.516], [0.826, 9.431, 23.394], [6.43, 4.232, 16.972], [4.327, 0.19, 26.936], [6.931, 7.246, 15.2], [6.077, 8.206, 25.177], [1.127, 1.785, 17.612], [9.564, 5.483, 24.979], [7.972, 8.34, 21.336], [0.505, 3.043, 21.602], [9.576, 2.957, 25.176], [2.576, 1.484, 26.563], [0.822, 7.959, 21.099], [4.326, 5.439, 26.934], [6.185, 4.732, 21.269], [6.358, 9.477, 21.167], [9.48, 4.333, 21.303], [2.204, 4.361, 21.122], [3.937, 1.598, 20.124], [9.201, 1.886, 21.939], [0.697, 5.017, 15.154], [4.328, 4.312, 23.408], [7.538, 8.228, 15.315], [6.022, 1.305, 15.122], [7.697, 0.58, 17.762], [2.911, 9.503, 13.495], [4.338, 8.789, 18.338], [5.265, 8.513, 10.092], [0.165, 5.999, 15.458], [5.741, 9.575, 12.36], [8.331, 8.253, 19.086], [7.46, 4.263, 16.41], [1.077, 2.564, 18.52], [6.777, 10.462, 18.102], [10.124, 6.976, 15.768], [8.47, 4.293, 15.876], [7.654, 7.214, 18.978], [5.428, 0.329, 15.303], [3.204, 4.551, 16.199], [2.811, 8.566, 14.164], [7.581, 6.928, 22.805], [0.781, 9.738, 16.492], [8.13, 9.22, 15.415], [3.684, 1.239, 21.206], [7.591, 6.343, 18.058], [7.93, 0.53, 12.751], [2.923, 5.489, 16.836], [3.842, 9.8, 18.586], [1.315, 3.883, 18.365], [4.825, 7.767, 18.078], [0.992, 9.21, 17.504], [0.821, 2.249, 19.785], [8.596, 1.212, 17.397]]}, "structure_after_r2SCAN": {"cell_angstrom": [10.5, 10.5, 32.0], "elements": "Si O O O O O O Si O Si O O Si O Si Si O O O O O O O Si O Si Si Si O Si O O Si O Si O O O Si Si O O O O O O Si Si O O O O O O Si Si O O O O O Si Si O O O O Si O Si O Si O Hf Hf O Hf Hf Hf O O Hf Hf O O Hf Hf O Hf O O O O O O O Hf O Hf Hf O O O Hf O O O O O O Hf O O Hf O O O Hf O O O Hf O O O Hf O Hf O O O O O O O Hf Hf O Hf Hf O O O O O C O O O C C C O C O C O O C C O O O C O C C O C O O O O O O O O O O O", "tags": "000101010101000101100110101010011100000101101001111000110010110010111110122221212221221211212122211112212211221111111222222112211121212112212111111111111111111111111111111111111111", "positions_angstrom": [[4.192, 7.309, 6.13], [10.113, 2.678, 6.806], [5.676, 0.878, 5.008], [4.431, 4.408, 11.996], [7.445, 2.252, 6.514], [4.177, 7.153, 12.062], [2.158, 2.069, 6.284], [5.459, 8.118, 11.676], [2.629, 6.923, 5.902], [1.174, 2.344, 12.248], [1.363, 6.406, 8.231], [2.485, 5.678, 10.631], [7.486, 5.762, 8.464], [6.693, 7.176, 8.351], [5.198, 10.013, 5.827], [8.287, 0.331, 9.619], [8.448, 8.192, 6.264], [7.581, 5.382, 10.014], [8.912, 7.517, 11.04], [10.499, 6.681, 5.863], [5.989, 3.708, 5.14], [3.71, 2.698, 10.287], [0.915, 7.819, 10.468], [3.377, 1.341, 7.08], [10.141, 9.204, 12.621], [1.363, 6.176, 6.603], [9.515, 0.195, 12.312], [5.959, 2.256, 5.89], [0.688, 10.288, 16.048], [1.162, 3.162, 6.966], [6.44, 9.789, 6.848], [8.692, 5.176, 12.279], [1.216, 6.319, 9.84], [9.468, 0.204, 10.698], [8.837, 1.728, 7.111], [5.156, 6.067, 5.771], [8.263, 9.516, 8.666], [6.666, 4.734, 7.51], [5.213, 7.354, 8.968], [10.309, 5.142, 12.004], [4.788, 8.552, 5.224], [5.391, 1.761, 12.218], [4.84, 5.986, 9.781], [4.737, 2.256, 6.99], [6.874, 0.526, 10.406], [1.644, 3.34, 8.522], [6.424, 5.077, 5.916], [6.463, 0.503, 11.978], [5.484, 1.613, 15.621], [2.762, 2.374, 12.711], [0.548, 3.824, 12.539], [8.926, 6.031, 7.781], [8.643, 1.626, 8.718], [3.774, 10.405, 6.496], [4.122, 2.785, 11.858], [7.922, 6.265, 11.335], [4.245, 7.67, 7.728], [7.83, 5.786, 5.416], [2.326, 7.929, 14.806], [1.404, 4.589, 6.28], [0.296, 6.583, 12.652], [10.349, 7.872, 11.715], [8.938, 6.659, 6.27], [8.978, 0.225, 6.498], [0.106, 1.275, 12.87], [2.813, 1.052, 8.577], [0.041, 5.309, 10.38], [2.34, 2.271, 9.535], [1.235, 1.97, 10.666], [3.998, 5.764, 11.171], [6.643, 7.024, 11.959], [8.029, 9.513, 7.056], [4.563, 6.84, 22.625], [9.963, 1.643, 26.718], [4.716, 9.476, 25.617], [1.217, 8.037, 27.142], [6.464, 1.641, 26.719], [9.868, 5.867, 22.927], [9.963, 6.892, 26.717], [3.661, 4.93, 15.419], [2.965, 8.36, 25.325], [8.213, 9.479, 25.62], [2.965, 6.889, 26.714], [6.756, 1.967, 22.251], [1.211, 5.596, 27.084], [1.214, 4.226, 25.616], [10.159, 0.397, 22.987], [8.209, 5.599, 27.09], [2.878, 10.58, 22.919], [1.425, 6.885, 22.862], [8.216, 2.791, 27.144], [9.91, 7.14, 21.358], [6.465, 3.112, 25.329], [2.035, 7.111, 19.947], [8.216, 8.04, 27.145], [4.714, 8.037, 27.143], [8.213, 4.229, 25.618], [1.146, 4.385, 23.467], [6.67, 5.138, 19.389], [6.241, 5.878, 23.059], [2.646, 9.566, 21.332], [2.965, 3.109, 25.323], [4.712, 2.788, 27.143], [2.846, 5.43, 19.464], [8.21, 0.35, 27.093], [9.952, 0.39, 25.133], [1.479, 1.556, 22.776], [4.75, 5.255, 19.131], [1.217, 2.788, 27.142], [2.96, 0.385, 25.132], [3.063, 5.604, 23.017], [8.2, 4.484, 23.445], [10.08, 9.677, 21.414], [6.483, 0.187, 22.914], [7.302, 7.004, 20.234], [4.733, 2.475, 19.572], [7.764, 3.539, 19.652], [1.215, 9.476, 25.616], [9.963, 8.364, 25.329], [6.46, 0.389, 25.133], [1.211, 0.347, 27.086], [4.714, 4.227, 25.616], [2.961, 5.635, 25.131], [8.324, 9.876, 23.402], [4.704, 9.948, 23.491], [6.465, 6.889, 26.718], [6.458, 5.638, 25.131], [8.023, 3.351, 21.628], [1.199, 9.582, 23.521], [6.591, 4.27, 17.116], [4.715, 0.346, 27.088], [6.211, 6.984, 15.548], [6.466, 8.362, 25.329], [1.626, 1.968, 17.76], [9.952, 5.639, 25.132], [8.346, 8.502, 21.497], [0.905, 3.217, 21.754], [9.964, 3.113, 25.329], [2.965, 1.64, 26.716], [1.194, 8.197, 21.354], [4.714, 5.595, 27.087], [6.525, 4.847, 21.396], [6.691, 9.581, 21.346], [9.887, 4.517, 21.446], [2.62, 4.544, 21.263], [4.4, 2.022, 20.571], [9.606, 2.068, 22.07], [0.558, 5.447, 15.469], [4.707, 4.456, 23.554], [6.673, 8.009, 15.849], [4.86, 0.646, 15.75], [7.778, 1.075, 17.931], [2.641, 9.557, 13.185], [4.544, 9.314, 18.775], [5.266, 8.508, 10.101], [-0.117, 6.394, 15.536], [5.735, 9.566, 12.386], [8.556, 8.476, 19.2], [7.411, 4.292, 16.274], [1.561, 2.769, 18.656], [6.818, 11.163, 18.443], [9.702, 7.334, 15.612], [8.208, 4.297, 15.44], [7.902, 7.424, 19.114], [4.244, -0.332, 15.864], [3.295, 5.607, 16.277], [2.478, 8.746, 13.996], [7.964, 7.073, 22.956], [0.811, 9.922, 17.143], [7.114, 9.046, 16.126], [4.049, 1.588, 21.602], [7.742, 6.606, 18.141], [7.939, 0.507, 12.77], [2.94, 6.3, 17.156], [4.006, 10.327, 18.925], [1.797, 4.081, 18.475], [5.078, 8.301, 18.586], [0.932, 9.504, 18.221], [1.268, 2.47, 19.914], [8.727, 1.484, 17.402]]}, "run_times": ["melt and quench of 2 cells with the learned potential PET-MAD, 64 runs (180 atoms): 2,877 to 6,051 s each on 4 vCPUs (AMD EPYC, Intel Xeon).", "r²SCAN relaxation, 117 runs (180 atoms): 285 to 1,718 s each on 16 vCPUs (AMD EPYC, Intel Xeon).", "HSE06 single point, 3 runs (180 atoms): 545 to 676 s each on 16 vCPUs (AMD EPYC).", "r²SCAN relaxation, 4 runs (180 atoms): 902 to 1,943 s each on 16 vCPUs (AMD EPYC, Intel Xeon)."]}